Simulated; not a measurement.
{"formula": "LaCuOS", "space_group": "P4/nmm", "property": "relaxed structure and ground state", "method": {"name": "PBE+D3", "program": "dft", "in_general": "The crystal is relaxed with density functional theory in a plane-wave PAW code, using PBE+D3, with spin. That is PBE, a GGA functional, with the D3(BJ) correction for dispersion forces. DFT starts from a learned potential's guess (PET-MAD or PET-OMat) where that lies near the starting structure, and from the starting structure too where the guess goes far. A few collinear magnetic orders are tried wherever a moment survives, and the relaxation keeps the starting symmetry unless such an order lowers it. All this is at 0 K, for perfectly ordered crystals, without zero-point energy, spin–orbit coupling or a Hubbard U."}, "structure": {"origin_choice": 2, "cell": {"a": 3.954, "c": 8.388}, "sites": [["La", "2c", 0.25, 0.25, 0.3486], ["Cu", "2a", 0.75, 0.25, 0], ["O", "2b", 0.75, 0.25, 0.5], ["S", "2c", 0.25, 0.25, 0.8393]], "relaxed_in": "PBE+D3", "starting_structure": "a measured one from the Crystallography Open Database", "before_relaxation": {"space_group": "P4/nmm", "origin_choice": 2, "cell": {"a": 3.996, "c": 8.517}, "sites": [["La", "2c", 0.25, 0.25, 0.3522], ["Cu", "2a", 0.75, 0.25, 0], ["O", "2b", 0.75, 0.25, 0.5], ["S", "2c", 0.25, 0.25, 0.839]]}}, "values": {"volume_Å3_per_atom": 16.39, "density_g_per_cm3": 6.34, "formation_energy_eV_per_atom": -2.101, "band_gap_eV": 1.62, "least_direct_gap_eV": 1.62, "magnetic_order": "none"}, "measured": ["Measured at an unlisted temperature: a = 3.996 Å and c = 8.517 Å (Ueda and Hosono, Thin Solid Films 411, 115, 2002; COD 1532334). The relaxed volume is 3.6% smaller. In the measured cell, the relaxed fractional coordinates put every atom within 0.04 Å of its measured place."], "notes_on_the_results": {"notes": ["Relaxed LaCuOS: space group P4/nmm, 8 atoms in the primitive cell, 16.39 Å³ per atom, 6.34 g/cm³", "Neighbours: La has 4 O at 2.35 Å and 4 S at 3.21 Å. Cu has 4 S at 2.39 Å and 4 Cu at 2.80 Å [CuS₄ tetrahedron]. O has 4 La at 2.35 Å. S has 4 Cu at 2.39 Å and 4 La at 3.21 Å. The shortest La–Cu distance is 3.53 Å and La–La 3.78 Å.", "Formation energy: −2.101 eV per atom, from double hcp La (space group P6_3/mmc), fcc Cu (space group Fm-3m), O₂ molecules and orthorhombic S₈ (space group Fddd).", "Magnetism: no moments survive from a start with parallel spins.", "Band gap (PBE+D3): 1.62 eV, direct, at Γ."]}, "run_times": {"this_calculation": ["PBE+D3 single point, 2 runs (8 atoms): 6 s (64 k-points, spin-polarised) and 9 s (294 k-points) on 4 vCPUs (Intel Xeon).", "PBE+D3 relaxation (8 atoms, 64 k-points, 5 steps): 6 s on 4 vCPUs (Intel Xeon).", "PBE+D3 single point with band energies, 2 runs (8 atoms, 64 k-points): 6 s (bands at 3 k-points) and 9 s (bands at 63 k-points) on 4 vCPUs (Intel Xeon).", "s-dftd3, D3 dispersion energies at several volumes (8 atoms): 1 s on 4 vCPUs (AMD EPYC).", "Together these used 2.5 vCPU-minutes."]}}